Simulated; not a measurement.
{"formula": "Ag2GaCl6", "space_group": "C2/c", "property": "Bader charges", "method": {"name": "r²SCAN+rVV10, with Bader's analysis of the density", "program": "our DFT code", "known_error": "In our tests on over 100 crystals, our DFT code's and VASP's mean charges of an element differed by 0.01 e in the median, and by about 0.3 e at most, in perchlorates, where our DFT code's match a calculation with all the electrons."}, "notes": ["Sites are numbered by element in the order of the structure's list, and are given only where an element's atoms differ by 0.05 e or more.", "A Bader charge is not an oxidation state: in a salt it's usually smaller, and in an alloy it also counts how the atoms share the space.", "Our own script averages the atoms' charges, and gives any maximum of the density on a bond between two like atoms of a non-metal or metalloid to those atoms.", "Electrons between the atoms, as in an electride, count as an atom's unless the density has a maximum there."], "caution": "The crystal's structure or ground state is in some doubt; see the notes after the results.", "values": {"mean_charges_e": {"Ag": 0.76, "Ga": 1.65, "Cl": -0.53}, "charges_of_unlike_sites_e": {"Cl1": -0.48, "Cl2": -0.58, "Cl3": -0.53}, "mean_basin_volumes_Å3": {"Ag": 17.7, "Ga": 11.1, "Cl": 28.0}}, "structure": {"cell": {"a": 11.342, "b": 16.487, "c": 5.092, "beta": 115.86}, "sites": [["Ag", "8f", 0.1332, 0.095, 0.1193], ["Ga", "4e", 0, 0.664, 0.25], ["Cl", "8f", 0.1175, 0.0873, 0.6056], ["Cl", "8f", 0.1261, 0.2651, 0.1259], ["Cl", "8f", 0.1202, 0.4204, 0.6272]], "relaxed_in": "r²SCAN+rVV10", "starting_structure": "a calculated one from the Alexandria database"}, "ground_state": {"method": "r²SCAN+rVV10", "program": "our DFT code", "energy_above_hull_meV_per_atom": 0, "magnetic_order": "none"}, "notes_on_the_results": {"notes": ["The remaining notes are on the crystal's structure and ground state.", "The crystal's strongest bonds, judged by their lengths, formed layers before its relaxation, and now form a three-dimensional network.", "By the formula's charges, there are holes on its Ag or its anions, which r²SCAN+rVV10 may spread too far. So the real crystal may have moments or a gap, as most other salts with such holes do in our calculations."]}, "run_times": {"this_property": ["Our DFT code, r²SCAN+rVV10 single point with Bader charges (18 atoms, 225 k-points): 47 s on 16 vCPUs (Intel Xeon)."]}}